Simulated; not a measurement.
{"formula": "Rb2NaWF6", "space_group": "Fm-3m", "property": "relaxed structure and formation energy", "method": {"name": "r²SCAN+U (U = 3 eV on W)", "program": "dft", "known_error": "On oxides and halides with a U in our tests, it missed measured formation enthalpies by 0.03 eV per atom and volumes by 1% on average. Its competing phases and elements may have used any of our builds. Put on one zero, their energies agreed within 0.13 meV per atom in nine of ten, but about one magnetic run in fifty ended in another state."}, "notes": ["A learned potential took the relaxation's first steps, and DFT finished it. No distortion of lower symmetry was looked for, except any that an order of spins or orbitals brings, so the crystal may be unstable against one.", "The values with spin–orbit coupling rest on a further run, with no atom moved and the spins started along c. All the others leave it out.", "The hull is built from a list of measured and predicted phases of these elements, in the same method. Most of those were relaxed by a learned potential and then loosely by DFT, which in a few left the potential's cell as it was.", "The energies of the metals with a U, and of O₂, F₂ and Cl₂, each have a shift that is fitted to measured formation enthalpies.", "In our tests on fluorides of Cr and Co, the method favoured the metal's higher valence by about 0.2 eV per metal atom, which bears on the energy above the hull.", "The formation energy is relative to bcc Rb, bcc Na, W's fitted energy and F₂'s fitted energy.", "Our list of phases has no other structure of this formula, so none was compared.", "The formation energy isn't corrected for spin–orbit coupling.", "The gap in r²SCAN+U may be too narrow, but a U on Mo or W can also open a gap in a crystal that is really a metal.", "The magnetic orders were compared without spin–orbit coupling, which is strong on W, and can change which is lowest.", "r²SCAN+U can choose the wrong magnetic order, or give one to a crystal that really has none."], "caution": "Some of these results are doubtful; see the notes after them.", "structure": {"cell": {"a": 8.632}, "sites": [["Rb", "8c", 0.25, 0.25, 0.25], ["Na", "4a", 0, 0, 0], ["W", "4b", 0.5, 0.5, 0.5], ["F", "24e", 0.2598, 0, 0]], "relaxed_in": "r²SCAN+U (U = 3 eV on W)", "before_relaxation": {"source": "a calculated one from the Alexandria database", "space_group": "Fm-3m", "cell": {"a": 8.84}, "sites": [["Rb", "8c", 0.25, 0.25, 0.25], ["Na", "4a", 0, 0, 0], ["W", "4b", 0.5, 0.5, 0.5], ["F", "24e", 0.2605, 0, 0]]}}, "values": {"formation_energy_eV_per_atom": -2.91, "energy_above_hull_meV_per_atom": 0, "band_gap_eV": 3.48, "gap_is_direct": false, "least_direct_gap_eV": 3.67, "density_g_per_cm3": 5.08, "volume_Å3_per_atom": 16.08, "magnetic_order": "ferromagnetic", "kind_of_order_is_decided_in_this_method": false, "net_moment_μB_per_formula_unit": 3.0, "band_gap_with_spin_orbit_eV": 3.33, "dimensions_of_bonding": 3, "is_polar": false, "nearest_neighbours_Å": {"W–F": 2.07, "Na–F": 2.24, "Rb–F": 3.05}, "neighbours": {"Rb": "12 F at 3.05 Å [RbF₁₂ cuboctahedron]", "Na": "6 F at 2.24 Å [NaF₆ octahedron]", "W": "6 F at 2.07 Å [WF₆ octahedron]", "F": "1 W at 2.07 Å, 1 Na at 2.24 Å and 4 Rb at 3.05 Å"}, "shortest_distances_of_other_pairs_Å": {"Rb–Na": 3.74, "Rb–W": 3.74}, "lowest_mixture_of_other_formulas": [{"formula": "Rb2WF6", "space_group": "P-3m1", "share_of_atoms": 0.675, "formation_energy_eV_per_atom": -2.972, "structure_is_from": "our own calculations"}, {"formula": "NaF", "space_group": "Fm-3m", "share_of_atoms": 0.2, "formation_energy_eV_per_atom": -2.962, "structure_is_from": "the Materials Project"}, {"formula": "RbF", "space_group": "Fm-3m", "share_of_atoms": 0.1, "formation_energy_eV_per_atom": -2.881, "structure_is_from": "the Materials Project"}, {"formula": "W", "share_of_atoms": 0.025}], "energy_above_that_mixture_meV_per_atom": -24}, "notes_on_the_results": {"notes": ["Another state ties with parallel spins, which are shown by convention.", "The lowest orders that were compared lie within 1 meV per magnetic atom of each other, so in this method the crystal would order only below about 10 K, if at all, unless other pairs of spins couple more strongly.", "Through its 6 F, Na shares corners with 6 W. Through its 6 F, W shares corners with 6 Na. That count leaves out Rb.", "The lowest calculated mixture of competing phases rests on the fitted energy of W, with which that metal's compounds are usually off by 0.1 eV for each of its atoms, and seldom by over 0.3. Alloys and other metal-rich compounds of W are left out in r²SCAN+U, and one of them might lower the mixture.", "The magnetic order is undecided, since the lowest states are too close to rank with confidence.", "The gap depends on the order: in r²SCAN+U and on the same k-points, another state, with opposed spins and no net moment, has a gap that is 0.18 eV wider.", "Occupations of the d shells' natural orbitals, out of 1 for each spin, with U = 3 eV on W: W, majority 0.99 × 3, 0.22 × 2 and minority 0.20 × 2, 0.09 × 3.", "The band gap is indirect, from X to Γ. Both edges of the gap belong to the majority spin. The least direct gap within one spin lies at Γ."]}, "run_times": {"relaxation_and_ground_state": ["The learned potential PET-MAD, first guess at the structure, which DFT may not use (10 atoms): 12 s on 4 vCPUs (Intel Xeon).", "r²SCAN+U single point, 6 runs (spin-polarised): from 8 s (10 atoms, 4×4×4 k-mesh, light settings) to 37 s (20 atoms, 108 k-points) on 4 vCPUs (Intel Xeon), summing to 96 s.", "r²SCAN+U relaxation (10 atoms, 4×4×4 k-mesh, spin-polarised, 5 steps): 11 s on 4 vCPUs (Intel Xeon).", "r²SCAN+U single point (10 atoms, 4×4×4 k-mesh, light settings): 4 s on 4 vCPUs (Intel Xeon).", "r²SCAN+U single point with band energies, 4 runs (10 atoms, spin-polarised): from 10 s (4×4×4 k-mesh, bands at 11 k-points) to 14 s (6×6×6 k-mesh, bands at 15 k-points) on 4 vCPUs (Intel Xeon), summing to 48 s.", "r²SCAN+U+SOC single point with band energies (10 atoms, 4×4×4 k-mesh, bands at 11 k-points): 33 s on 4 vCPUs (Intel Xeon).", "r²SCAN+U+SOC single point with band energies (10 atoms, 4×4×4 k-mesh, with a search for the band edges over many further k-points): 10 s on 16 vCPUs (AMD EPYC).", "Together these used 16 vCPU-minutes."]}}